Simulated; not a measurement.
{"material": "Pnma Co₂Si(100) on P4₂/nmc Zn₃P₂(001)", "family": "metals on semiconductors and insulators", "design": {"substrate": "Zn3P2", "film": "Co2Si", "fit": 1}, "method": "One abrupt interface between two stoichiometric slabs in vacuum, at 0 K, with the film strained to the substrate. Indices are on the axes of each space group's standard setting. Each crystal was relaxed beforehand in r²SCAN+rVV10 in VASP. The learned potential PET-MAD ranked its faces and endings, and with D3 chose the arrangement, and but for magnetic metals and some other magnets set the film's thinning and inner displacements and each slab's far face, which DFT holds as they are. r²SCAN+rVV10 in our DFT code (PAW, 480 eV, dipole correction) relaxed up to 6 Å on each side of the interface, and the same atoms of each slab alone, for up to three pairs of endings. The values are those of the pair with the highest work of separation less the cost of its two cuts, which is the potential's less what the bare slabs gain in DFT. Band edges are those of the unstrained bulk crystals in HSE06, plus any spin–orbit shift from r²SCAN in VASP, lined up by the atoms' potentials in each slab's middle, and followed to the interface along any field there.", "check_against_measurements": {"summary": "The barriers were compared with published measurements on 249 pairs, whatever face was measured and with a pair's two barriers related by its measured gap, and were 0.45 eV off for electrons and 0.53 for holes (root mean square), with the largest misses on wide gaps. Their differences between two substrates under one metal beat predicting none, though for electrons only narrowly without the gaps of over 5 eV, but those between two metals on one substrate didn't: they were 0.44 eV off against 0.38, though 70% of those measured at 0.2 eV or more had the right sign. The works were compared with those of 62 pairs, mostly from liquid drops on ceramics or glass and then raised by 28% (the median by which the solid metals' calculated surface energies exceed their liquids' measured surface tensions), and were 0.76 J/m² too high on average, most of all on nitrides, SiC and diamond, and their differences were worse than predicting none (1.04 against 0.54 J/m²). The dipole is unchecked. Where two metals' barriers were calculated to differ by 0.65 eV or more, the measured difference was typically a third of that, so a ranking of metals is the calculation's, and may not hold in real contacts. The 25 electron barriers that were calculated at 0.6 eV or less, with 1.5 eV or more for holes, were 0.5 eV too low on average. About a fifth of the library was added after this comparison: most of its magnets, ordered alloys and semimetals, every crystal of over 24 atoms, and those with Pr, Nd or a noble gas. Eleven electron barriers with those metals, seven of them Cr's, were then 0.77 eV off, or 0.43 without Cr on BN, which was 2.2 eV too low. Three more were stopped unfinished.", "properties": {"electron barrier": {"bar": "missed, with an error in a change of substrate of 0.63 eV, against a bar of 0.40 and 1.31 for predicting no change", "least_change_taken_as_resolved": "0.65 eV"}, "hole barrier": {"bar": "missed, with an error in a change of substrate of 0.80 eV, against a bar of 0.40 and 1.71 for predicting no change", "least_change_taken_as_resolved": "0.8 eV"}}, "failed": {"a barrier's change between two metals on one substrate": "an error of 0.44 eV, against a bar of 0.40 and 0.38 for predicting no change", "work of separation": "an error in a change of 1.04 J/m², against a bar of 0.45 and 0.54 for predicting no change"}}, "known_limit": "Against measurements of liquid metals on crystals with a gap, this method's works of separation did worse than predicting no change. They are those of ideal, clean faces, and can be many times the measured ones, above all on diamond, SiC and nitrides.", "warnings": ["Co₂Si is taken to have no magnetic order, and so has no spin here, whether or not r²SCAN would give it a moment.", "Only those faces of Zn₃P₂ that have small cells were tried, so it may have one of lower energy.", "Nothing tests how far the two crystals would react in time, or whether this interface could be grown. Other faces, endings or oxygen contents can give very different values."], "caution": "Some of these results are doubtful; see the notes after them.", "substrate": {"formula": "Zn3P2", "space_group": "P4_2/nmc", "lattice_lengths_A": [7.996, 7.996, 11.306], "face": "(001)", "cells_in_the_ending": 1, "outer_planes_before_relaxing": "P₂, Zn₂ at 1.2 Å, Zn₄ at 1.6 Å, P₄ at 2.9 Å (the cut goes through a plane of P₄, and leaves it partly filled, with P₂)", "on_the_relaxed_bare_face": "each element's outermost atom lies at a depth of 0.0 Å for P and 0.2 Å for Zn", "hse06_gap_eV": 1.17, "r2scan_rvv10_gap_without_spin_orbit_coupling_eV": 0.67, "spin_orbit_coupling_included": true, "bare_ionisation_energy_eV": 4.68, "bare_electron_affinity_eV": 3.5}, "film": {"formula": "Co2Si", "space_group": "Pnma", "lattice_lengths_A": [4.798, 3.659, 6.982], "face": "(100)", "cells_in_the_ending": 1, "outer_planes_before_relaxing": "Co, Co at 0.4 Å, CoSi at 1.1 Å, CoSi at 1.7 Å", "on_the_relaxed_bare_face": "each element's outermost atom lies at a depth of 0.0 Å for Co and 0.8 Å for Si", "note": "The lattice lengths are the unstrained crystal's, and the bare levels the strained film's.", "bare_work_function_eV": 4.04}, "fit": "5 cells of Co₂Si(100) on 2 of Zn₃P₂(001), with [011] along [100], in 127.9 Å² and 310 atoms; the film is strained by +2.4% and −2.3% in the plane and +0.3% along its normal", "values": {"electron_barrier_eV": 0.53, "hole_barrier_eV": 0.64, "work_of_separation_J_per_m2": 3.02, "shortest_distance_across_A": 2.1, "interface_dipole_eV": 0.0}, "standard_errors": {}, "definitions": {"electron_barrier_eV": "The substrate's conduction edge less the Fermi level.", "hole_barrier_eV": "The Fermi level less the substrate's valence edge.", "work_of_separation_J_per_m2": "The energy to part the interface into two relaxed slabs, with the film still strained.", "shortest_distance_across_A": "The shortest distance between an atom of the substrate and one of the film.", "interface_dipole_eV": "How far joining raises the film's levels against the substrate's, from where a common vacuum level puts them."}, "search": ["the learned potential PET-MAD, with D3's dispersion, relaxed 48 placings of 6 pairs of endings, and has a work of separation of 3.19 J/m² for this one", "Zn₃P₂ ends, before relaxing and in one cell of its face, in P₂, Zn₂ at 1.2 Å, Zn₄ at 1.6 Å, P₄ at 2.9 Å (the cut goes through a plane of P₄, and leaves it partly filled, with P₂)", "Co₂Si ends, before relaxing and in one cell of its face, in Co, Co at 0.4 Å, CoSi at 1.1 Å, CoSi at 1.7 Å"], "other_endings": ["in the same DFT with Co₂Si ending in Co, CoSi at 0.7 Å, CoSi at 1.3 Å, Co at 2.0 Å, which ranks 0.47 J/m² behind: electron barrier 0.77 eV, hole barrier 0.40 eV, dipole +0.14 eV and work of separation 2.42 J/m², with a bare work function of 4.42 eV for Co₂Si and Co–P nearest across (its joined cell's furthest atom, of Zn, moved 2.73 Å; less sure, for a rearranged joined cell, a rearranged bare slab and the start of a reaction or of mixing)", "in the same DFT with Co₂Si ending in CoSi, CoSi at 0.7 Å, Co at 1.4 Å, Co at 1.8 Å, which ranks 0.98 J/m² behind: electron barrier 0.79 eV, hole barrier 0.38 eV, dipole +0.46 eV and work of separation 2.05 J/m², with a bare work function of 4.75 eV for Co₂Si and Co–P nearest across (its joined cell's furthest atom, of Zn, moved 2.27 Å; less sure, for a rearranged joined cell, a rearranged bare slab and the start of a reaction or of mixing)"], "bonding": "shortest distance across 2.10 Å (Co–P, the film's atom first); contacts within 1.17 times their covalent radii and 0.7 Å of both atoms' shortest: Co–P 15.6 per nm² at 2.10–2.45 Å, Si–P 2.3 per nm² at 2.31–2.53 Å, Co–Zn 25.8 per nm² at 2.34–2.79 Å, Si–Zn 3.9 per nm² at 2.46–2.72 Å", "structure": {"cell_A": [[7.996, 0.0, 0.0], [0.0, 15.992, 0.0], [0.0, 0.0, 48.0]], "symbols": "P P Zn Zn Zn Zn Zn Zn P P P P Zn Zn Zn Zn Zn Zn P P P P Zn Zn Zn Zn Zn Zn P P P P Zn Zn Zn Zn Zn Zn P P P P Zn Zn Zn Zn Zn Zn P P P P Zn Zn Zn Zn Zn Zn P P P P Zn Zn Zn Zn Zn Zn P P P P Zn Zn Zn Zn Zn Zn P P P P Zn Zn Zn Zn Zn Zn P P P P Zn Zn Zn Zn Zn Zn P P P P Zn Zn Zn Zn Zn Zn P P P P Zn Zn Zn Zn Zn Zn P P P P Zn Zn Zn Zn Zn Zn P P P P Zn Zn Zn Zn Zn Zn P P P P Zn Zn Zn Zn Zn Zn P P P P Zn Zn Zn Zn Zn Zn P P Co Si Si Co Co Co Co Si Si Co Co Co Co Si Si Co Co Co Co Si Si Co Co Co Co Si Si Co Co Co Co Si Si Co Co Co Co Si Si Co Co Co Co Si Si Co Co Co Co Si Si Co Co Co Co Si Si Co Co Co Co Si Si Co Co Co Co Si Si Co Co Co Co Si Si Co Co Co Co Si Si Co Co Co Co Si Si Co Co Co Co Si Si Co Co Co Co Si Si Co Co Co Co Si Si Co Co Co Co Si Si Co Co Co Co Si Si Co Co Co Co Si Si Co Co Co Co Si Si Co Co Co Co Si Si Co Co Co Co Si Si Co Co Co Co Si Si Co Co Co", "substrate_atoms": 160, "positions_from_the_learned_potential_A": [[7.99, 0.0, 7.03], [7.99, 4.0, 7.16], [7.98, 6.02, 8.16], [7.96, 1.98, 8.16], [1.62, 0.01, 8.8], [6.36, 0.0, 8.81], [6.42, 4.0, 9.01], [1.56, 4.0, 9.01], [5.98, 1.95, 10.06], [2.01, 1.95, 10.06], [2.01, 6.05, 10.05], [5.98, 6.04, 10.06], [3.99, 5.74, 11.28], [3.99, 2.25, 11.29], [0.0, 2.23, 11.36], [0.0, 5.76, 11.36], [6.02, 15.99, 11.72], [1.98, 15.99, 11.72], [4.0, 0.0, 12.82], [4.0, 4.0, 12.84], [0.0, 0.0, 12.92], [0.0, 4.0, 12.93], [5.97, 4.0, 14.05], [2.02, 4.0, 14.05], [4.0, 1.74, 14.4], [4.0, 6.26, 14.4], [0.0, 6.26, 14.5], [0.0, 1.74, 14.5], [5.97, 2.03, 15.7], [2.03, 2.03, 15.7], [2.03, 5.97, 15.7], [5.97, 5.97, 15.7], [6.26, 0.0, 16.91], [1.74, 0.0, 16.91], [1.74, 4.0, 17.01], [6.26, 4.0, 17.01], [4.0, 5.97, 17.36], [4.0, 2.02, 17.36], [4.0, 0.0, 18.48], [0.0, 0.0, 18.49], [4.0, 4.0, 18.57], [0.0, 4.0, 18.58], [0.0, 6.02, 19.7], [0.0, 1.97, 19.7], [2.26, 0.0, 20.05], [5.74, 0.0, 20.05], [5.74, 4.0, 20.15], [2.26, 4.0, 20.15], [6.03, 1.97, 21.36], [1.97, 1.97, 21.36], [1.97, 6.03, 21.36], [6.03, 6.03, 21.36], [4.0, 5.74, 22.56], [4.0, 2.26, 22.56], [0.0, 2.26, 22.66], [0.0, 5.74, 22.66], [6.02, 0.0, 23.01], [1.97, 0.0, 23.01], [4.0, 0.0, 24.13], [3.92, 4.02, 24.2], [7.99, 15.95, 24.12], [0.03, 3.99, 24.2], [6.03, 4.27, 25.3], [1.91, 3.97, 25.56], [4.03, 1.95, 25.36], [4.0, 6.23, 25.62], [0.48, 6.71, 26.03], [7.84, 1.78, 25.54], [5.93, 2.3, 26.79], [1.52, 1.69, 27.19], [2.22, 5.67, 27.18], [6.17, 6.25, 26.74], [6.75, 1.94, 28.97], [0.47, 15.51, 28.07], [0.98, 3.66, 28.38], [6.37, 4.34, 28.14], [4.38, 6.54, 28.26], [3.8, 1.73, 27.79], [2.49, 15.8, 29.78], [3.99, 3.69, 29.32], [7.99, 8.0, 7.03], [7.99, 12.0, 7.16], [7.98, 14.02, 8.16], [7.96, 9.97, 8.16], [1.62, 8.0, 8.8], [6.36, 8.0, 8.81], [6.42, 12.0, 9.01], [1.56, 11.99, 9.01], [5.98, 9.95, 10.06], [2.01, 9.95, 10.06], [2.01, 14.04, 10.05], [5.98, 14.04, 10.06], [3.99, 13.73, 11.28], [3.99, 10.25, 11.29], [0.0, 10.22, 11.36], [0.0, 13.76, 11.36], [6.02, 7.99, 11.72], [1.98, 7.99, 11.72], [4.0, 8.0, 12.82], [4.0, 11.99, 12.84], [0.0, 8.0, 12.92], [0.0, 11.99, 12.93], [5.97, 11.99, 14.05], [2.02, 11.99, 14.05], [4.0, 9.74, 14.4], [4.0, 14.25, 14.4], [0.0, 14.25, 14.5], [0.0, 9.73, 14.5], [5.97, 10.03, 15.7], [2.03, 10.03, 15.7], [2.03, 13.96, 15.7], [5.97, 13.96, 15.7], [6.26, 8.0, 16.91], [1.74, 8.0, 16.91], [1.74, 11.99, 17.01], [6.26, 11.99, 17.01], [4.0, 13.97, 17.36], [4.0, 10.02, 17.36], [4.0, 8.0, 18.48], [0.0, 8.0, 18.49], [4.0, 11.99, 18.57], [0.0, 11.99, 18.58], [0.0, 14.02, 19.7], [0.0, 9.97, 19.7], [2.26, 8.0, 20.05], [5.74, 8.0, 20.05], [5.74, 11.99, 20.15], [2.26, 11.99, 20.15], [6.03, 9.96, 21.36], [1.97, 9.96, 21.36], [1.97, 14.02, 21.36], [6.03, 14.02, 21.36], [4.0, 13.73, 22.56], [4.0, 10.26, 22.56], [0.0, 10.25, 22.66], [0.0, 13.73, 22.66], [6.02, 8.0, 23.01], [1.97, 8.0, 23.01], [4.0, 8.0, 24.13], [4.04, 12.0, 24.22], [7.99, 7.98, 24.16], [7.95, 12.03, 24.31], [5.94, 12.36, 25.58], [2.05, 12.19, 25.37], [3.92, 9.78, 25.73], [4.15, 14.83, 26.21], [0.13, 14.35, 25.77], [7.85, 9.92, 25.57], [5.7, 10.35, 27.26], [1.83, 9.79, 26.81], [2.14, 13.99, 27.04], [6.26, 14.3, 27.32], [7.29, 8.39, 27.68], [0.18, 6.18, 28.96], [1.46, 11.76, 27.92], [7.02, 12.18, 28.38], [4.93, 15.67, 28.99], [1.49, 8.89, 28.94], [5.36, 8.83, 28.96], [3.35, 12.04, 29.44], [5.33, 7.18, 40.97], [7.35, 6.17, 40.88], [3.45, 6.12, 40.39], [1.3, 7.19, 40.27], [7.19, 8.25, 39.76], [1.85, 4.92, 39.38], [7.7, 5.99, 38.65], [5.57, 7.06, 38.63], [1.6, 7.04, 38.05], [3.71, 5.99, 37.99], [7.48, 8.1, 37.34], [1.53, 5.08, 36.95], [5.3, 7.19, 36.34], [7.41, 6.14, 36.2], [3.41, 6.13, 35.71], [1.31, 7.19, 35.58], [7.13, 8.28, 34.96], [1.87, 4.9, 34.55], [7.7, 5.98, 33.91], [5.61, 7.03, 33.86], [1.59, 7.03, 33.31], [3.71, 5.96, 33.28], [7.52, 8.09, 32.55], [1.47, 5.09, 32.07], [5.35, 7.19, 31.63], [7.38, 6.13, 31.34], [3.4, 6.24, 31.13], [1.33, 7.27, 30.85], [7.12, 8.26, 30.14], [2.52, 5.27, 29.38], [6.93, 10.38, 40.97], [0.95, 9.37, 40.88], [5.05, 9.32, 40.39], [2.9, 10.39, 40.27], [0.79, 11.44, 39.76], [3.45, 8.12, 39.38], [1.3, 9.19, 38.65], [7.17, 10.26, 38.63], [3.2, 10.24, 38.05], [5.3, 9.19, 37.99], [1.08, 11.3, 37.34], [3.13, 8.28, 36.95], [6.9, 10.39, 36.34], [1.01, 9.34, 36.2], [5.01, 9.33, 35.71], [2.9, 10.39, 35.58], [0.71, 11.49, 34.97], [3.48, 8.09, 34.59], [1.31, 9.18, 33.94], [7.21, 10.24, 33.83], [3.19, 10.27, 33.31], [5.32, 9.19, 33.31], [1.07, 11.28, 32.58], [3.12, 8.3, 32.23], [6.9, 10.4, 31.57], [0.91, 9.42, 31.3], [4.92, 9.38, 31.17], [2.85, 10.41, 30.82], [0.65, 11.61, 30.19], [3.6, 8.09, 29.87], [0.53, 13.57, 40.97], [2.55, 12.57, 40.88], [6.64, 12.52, 40.39], [4.5, 13.59, 40.27], [2.39, 14.64, 39.76], [5.05, 11.31, 39.38], [2.9, 12.39, 38.65], [0.77, 13.45, 38.63], [4.8, 13.44, 38.05], [6.9, 12.39, 37.99], [2.68, 14.5, 37.34], [4.73, 11.48, 36.95], [0.5, 13.59, 36.34], [2.61, 12.54, 36.2], [6.61, 12.53, 35.71], [4.5, 13.59, 35.58], [2.31, 14.67, 34.97], [5.08, 11.31, 34.57], [2.9, 12.39, 33.93], [0.78, 13.44, 33.81], [4.79, 13.45, 33.31], [6.88, 12.39, 33.19], [2.68, 14.5, 32.59], [4.72, 11.5, 32.14], [0.51, 13.61, 31.52], [2.55, 12.56, 31.55], [6.54, 12.53, 30.9], [4.41, 13.56, 30.66], [1.98, 13.75, 29.33], [5.19, 10.98, 29.57], [2.13, 0.78, 40.97], [4.15, 15.76, 40.88], [0.25, 15.71, 40.39], [6.1, 0.8, 40.27], [3.99, 1.85, 39.76], [6.65, 14.51, 39.38], [4.5, 15.59, 38.65], [2.37, 0.66, 38.63], [6.4, 0.64, 38.05], [0.51, 15.58, 37.99], [4.28, 1.71, 37.34], [6.33, 14.67, 36.95], [2.1, 0.79, 36.34], [4.21, 15.74, 36.2], [0.21, 15.73, 35.71], [6.1, 0.8, 35.58], [3.92, 1.89, 34.97], [6.69, 14.49, 34.55], [4.51, 15.6, 33.94], [2.38, 0.66, 33.9], [6.42, 0.63, 33.29], [0.49, 15.59, 33.2], [4.31, 1.72, 32.57], [6.31, 14.62, 32.11], [2.1, 0.74, 31.66], [4.28, 15.67, 31.61], [0.1, 15.78, 30.92], [6.05, 0.78, 30.87], [3.73, 1.66, 30.15], [6.85, 14.38, 29.61], [3.73, 3.98, 40.97], [5.75, 2.97, 40.88], [1.85, 2.92, 40.39], [7.7, 3.99, 40.27], [5.59, 5.05, 39.76], [0.25, 1.72, 39.38], [6.1, 2.79, 38.65], [3.97, 3.86, 38.63], [0.0, 3.84, 38.05], [2.11, 2.79, 37.99], [5.88, 4.9, 37.34], [7.92, 1.88, 36.95], [3.7, 3.99, 36.34], [5.81, 2.94, 36.2], [1.81, 2.94, 35.71], [7.7, 3.99, 35.58], [5.52, 5.07, 34.96], [0.28, 1.71, 34.54], [6.12, 2.78, 33.91], [4.02, 3.82, 33.82], [8.0, 3.84, 33.3], [2.1, 2.81, 33.21], [5.91, 4.87, 32.54], [7.94, 1.91, 32.07], [3.66, 3.95, 31.5], [5.81, 2.96, 31.33], [1.7, 3.03, 30.96], [7.64, 4.02, 30.43], [5.34, 5.13, 30.17], [1.08, 1.43, 29.5]], "relaxed_positions_A": [[7.99, 0.0, 7.03], [7.99, 4.0, 7.16], [7.98, 6.02, 8.16], [7.96, 1.98, 8.16], [1.62, 0.01, 8.8], [6.36, 0.0, 8.81], [6.42, 4.0, 9.01], [1.56, 4.0, 9.01], [5.98, 1.95, 10.06], [2.01, 1.95, 10.06], [2.01, 6.05, 10.05], [5.98, 6.04, 10.06], [3.99, 5.74, 11.28], [3.99, 2.25, 11.29], [0.0, 2.23, 11.36], [0.0, 5.76, 11.36], [6.02, 15.99, 11.72], [1.98, 15.99, 11.72], [4.0, 0.0, 12.82], [4.0, 4.0, 12.84], [0.0, 0.0, 12.92], [0.0, 4.0, 12.93], [5.97, 4.0, 14.05], [2.02, 4.0, 14.05], [4.0, 1.74, 14.4], [4.0, 6.26, 14.4], [0.0, 6.26, 14.5], [0.0, 1.74, 14.5], [5.97, 2.03, 15.7], [2.03, 2.03, 15.7], [2.03, 5.97, 15.7], [5.97, 5.97, 15.7], [6.26, 0.0, 16.91], [1.74, 0.0, 16.91], [1.74, 4.0, 17.01], [6.26, 4.0, 17.01], [4.0, 5.97, 17.36], [4.0, 2.02, 17.36], [4.0, 0.0, 18.48], [0.0, 0.0, 18.49], [4.0, 4.0, 18.57], [0.0, 4.0, 18.58], [0.0, 6.02, 19.7], [0.0, 1.97, 19.7], [2.26, 0.0, 20.05], [5.74, 0.0, 20.05], [5.74, 4.0, 20.15], [2.26, 4.0, 20.15], [6.03, 1.97, 21.36], [1.97, 1.97, 21.36], [1.97, 6.03, 21.36], [6.03, 6.03, 21.36], [4.0, 5.74, 22.56], [4.0, 2.26, 22.56], [0.0, 2.26, 22.66], [0.0, 5.74, 22.66], [6.02, 0.0, 23.01], [1.97, 0.0, 23.01], [4.0, 0.0, 24.13], [3.93, 4.04, 24.2], [7.99, 15.94, 24.13], [0.04, 3.99, 24.2], [6.04, 4.29, 25.32], [1.93, 3.96, 25.56], [4.2, 1.96, 25.32], [3.99, 6.23, 25.64], [0.43, 6.63, 25.98], [7.9, 1.77, 25.56], [6.0, 2.31, 26.82], [1.57, 1.65, 27.22], [2.18, 5.68, 27.19], [6.16, 6.25, 26.77], [6.79, 1.9, 29.02], [0.46, 15.49, 28.09], [1.01, 3.64, 28.39], [6.37, 4.34, 28.19], [4.34, 6.51, 28.31], [3.85, 1.69, 27.8], [2.54, 15.79, 29.81], [3.96, 3.7, 29.33], [7.99, 8.0, 7.03], [7.99, 12.0, 7.16], [7.98, 14.02, 8.16], [7.96, 9.97, 8.16], [1.62, 8.0, 8.8], [6.36, 8.0, 8.81], [6.42, 12.0, 9.01], [1.56, 11.99, 9.01], [5.98, 9.95, 10.06], [2.01, 9.95, 10.06], [2.01, 14.04, 10.05], [5.98, 14.04, 10.06], [3.99, 13.73, 11.28], [3.99, 10.25, 11.29], [0.0, 10.22, 11.36], [0.0, 13.76, 11.36], [6.02, 7.99, 11.72], [1.98, 7.99, 11.72], [4.0, 8.0, 12.82], [4.0, 11.99, 12.84], [0.0, 8.0, 12.92], [0.0, 11.99, 12.93], [5.97, 11.99, 14.05], [2.02, 11.99, 14.05], [4.0, 9.74, 14.4], [4.0, 14.25, 14.4], [0.0, 14.25, 14.5], [0.0, 9.73, 14.5], [5.97, 10.03, 15.7], [2.03, 10.03, 15.7], [2.03, 13.96, 15.7], [5.97, 13.96, 15.7], [6.26, 8.0, 16.91], [1.74, 8.0, 16.91], [1.74, 11.99, 17.01], [6.26, 11.99, 17.01], [4.0, 13.97, 17.36], [4.0, 10.02, 17.36], [4.0, 8.0, 18.48], [0.0, 8.0, 18.49], [4.0, 11.99, 18.57], [0.0, 11.99, 18.58], [0.0, 14.02, 19.7], [0.0, 9.97, 19.7], [2.26, 8.0, 20.05], [5.74, 8.0, 20.05], [5.74, 11.99, 20.15], [2.26, 11.99, 20.15], [6.03, 9.96, 21.36], [1.97, 9.96, 21.36], [1.97, 14.02, 21.36], [6.03, 14.02, 21.36], [4.0, 13.73, 22.56], [4.0, 10.26, 22.56], [0.0, 10.25, 22.66], [0.0, 13.73, 22.66], [6.02, 8.0, 23.01], [1.97, 8.0, 23.01], [4.0, 8.0, 24.13], [4.03, 12.01, 24.2], [7.99, 8.02, 24.18], [7.93, 12.04, 24.3], [5.92, 12.36, 25.57], [2.04, 12.21, 25.35], [3.94, 9.76, 25.77], [4.15, 14.89, 26.29], [0.1, 14.31, 25.77], [7.85, 9.96, 25.62], [5.73, 10.36, 27.27], [1.84, 9.77, 26.84], [2.11, 13.98, 27.06], [6.26, 14.29, 27.35], [7.29, 8.38, 27.69], [0.18, 6.17, 29.01], [1.49, 11.75, 27.94], [7.01, 12.17, 28.4], [4.93, 15.64, 29.05], [1.49, 8.88, 28.97], [5.33, 8.8, 29.0], [3.38, 12.04, 29.44], [5.34, 7.17, 41.01], [7.36, 6.16, 40.92], [3.46, 6.11, 40.43], [1.31, 7.18, 40.31], [7.2, 8.24, 39.79], [1.86, 4.91, 39.42], [7.71, 5.98, 38.69], [5.58, 7.05, 38.67], [1.62, 7.03, 38.08], [3.72, 5.98, 38.03], [7.49, 8.09, 37.38], [1.54, 5.07, 36.98], [5.31, 7.18, 36.37], [7.42, 6.13, 36.23], [3.42, 6.12, 35.75], [1.32, 7.18, 35.62], [7.13, 8.28, 35.0], [1.88, 4.89, 34.57], [7.7, 5.98, 33.95], [5.61, 7.03, 33.89], [1.59, 7.03, 33.33], [3.71, 5.96, 33.31], [7.53, 8.09, 32.58], [1.46, 5.07, 32.09], [5.36, 7.19, 31.67], [7.37, 6.13, 31.35], [3.4, 6.23, 31.15], [1.32, 7.25, 30.9], [7.1, 8.26, 30.14], [2.49, 5.27, 29.4], [6.94, 10.36, 41.01], [0.96, 9.36, 40.92], [5.06, 9.31, 40.43], [2.91, 10.38, 40.31], [0.8, 11.43, 39.79], [3.46, 8.11, 39.42], [1.32, 9.18, 38.69], [7.18, 10.24, 38.67], [3.22, 10.23, 38.08], [5.32, 9.18, 38.03], [1.09, 11.29, 37.38], [3.14, 8.27, 36.98], [6.91, 10.38, 36.37], [1.02, 9.33, 36.23], [5.02, 9.32, 35.75], [2.92, 10.38, 35.62], [0.7, 11.49, 35.0], [3.49, 8.09, 34.61], [1.31, 9.19, 33.98], [7.22, 10.24, 33.85], [3.2, 10.26, 33.34], [5.32, 9.19, 33.34], [1.08, 11.26, 32.61], [3.11, 8.31, 32.26], [6.89, 10.39, 31.61], [0.9, 9.41, 31.3], [4.93, 9.37, 31.2], [2.85, 10.42, 30.86], [0.62, 11.61, 30.2], [3.58, 8.09, 29.91], [0.55, 13.56, 41.01], [2.56, 12.56, 40.92], [6.66, 12.51, 40.43], [4.51, 13.58, 40.31], [2.4, 14.63, 39.79], [5.06, 11.3, 39.42], [2.92, 12.38, 38.69], [0.79, 13.44, 38.67], [4.82, 13.43, 38.08], [6.92, 12.38, 38.03], [2.69, 14.49, 37.38], [4.74, 11.47, 36.98], [0.52, 13.58, 36.37], [2.62, 12.53, 36.23], [6.62, 12.52, 35.75], [4.52, 13.58, 35.62], [2.3, 14.67, 35.01], [5.09, 11.31, 34.58], [2.89, 12.39, 33.97], [0.79, 13.44, 33.82], [4.78, 13.45, 33.34], [6.88, 12.39, 33.22], [2.7, 14.49, 32.62], [4.73, 11.51, 32.15], [0.51, 13.6, 31.54], [2.54, 12.56, 31.55], [6.52, 12.51, 30.91], [4.41, 13.57, 30.7], [1.96, 13.75, 29.38], [5.19, 10.96, 29.58], [2.15, 0.77, 41.01], [4.16, 15.75, 40.92], [0.26, 15.7, 40.43], [6.11, 0.79, 40.31], [4.0, 1.84, 39.79], [6.66, 14.5, 39.42], [4.52, 15.58, 38.69], [2.38, 0.65, 38.67], [6.41, 0.63, 38.08], [0.52, 15.57, 38.03], [4.29, 1.7, 37.38], [6.34, 14.66, 36.98], [2.12, 0.78, 36.37], [4.22, 15.72, 36.23], [0.22, 15.72, 35.75], [6.12, 0.79, 35.62], [3.92, 1.89, 35.01], [6.7, 14.48, 34.56], [4.51, 15.6, 33.99], [2.38, 0.65, 33.91], [6.42, 0.63, 33.31], [0.48, 15.59, 33.2], [4.3, 1.73, 32.6], [6.31, 14.6, 32.12], [2.1, 0.75, 31.68], [4.29, 15.67, 31.64], [0.11, 15.77, 30.93], [6.04, 0.78, 30.94], [3.75, 1.7, 30.19], [6.88, 14.35, 29.61], [3.74, 3.97, 41.01], [5.76, 2.96, 40.92], [1.86, 2.91, 40.43], [7.71, 3.98, 40.31], [5.6, 5.04, 39.79], [0.27, 1.71, 39.42], [6.11, 2.78, 38.69], [3.98, 3.85, 38.67], [0.02, 3.83, 38.08], [2.12, 2.78, 38.03], [5.89, 4.89, 37.38], [7.94, 1.87, 36.98], [3.72, 3.98, 36.37], [5.82, 2.93, 36.23], [1.82, 2.93, 35.75], [7.72, 3.98, 35.62], [5.52, 5.07, 34.99], [0.29, 1.7, 34.56], [6.1, 2.78, 33.95], [4.01, 3.82, 33.86], [7.99, 3.84, 33.33], [2.1, 2.81, 33.23], [5.92, 4.87, 32.57], [7.94, 1.93, 32.09], [3.65, 3.93, 31.55], [5.82, 2.97, 31.32], [1.71, 3.01, 30.98], [7.66, 4.01, 30.43], [5.33, 5.11, 30.21], [1.13, 1.42, 29.47]], "largest_force_eV_per_A": 0.02}, "notes_on_the_results": {"warnings": ["Zn₃P₂'s bare levels, and so the dipole, are those of its partly filled plane, and may be far from a real surface's. So may the line-up, where the crystals hardly bond.", "The joined cell has rearranged, moving an atom of Zn in Zn₃P₂ by 2.8 Å and an atom of Co in Co₂Si by 1.3 Å, and another search could end elsewhere.", "The crystals have begun to react or mix, and the values include that. These atoms have lost at least half of their shortest bonds to their own crystal, and are bonded to the other: 2 Zn of Zn₃P₂ (from P to Co) and 1 P of Zn₃P₂ (from Zn to Co).", "Alone, the slab of Zn₃P₂ has rearranged, moving an atom of Zn by 1.3 Å. Its bare levels are that slab's, and the work is measured against it.", "Co₂Si relaxed to a volume 6% under that of the measured structure from which it started."]}, "run_times": ["structure search with the learned potential PET-MAD and D3 (310 atoms): 1,698 s on 16 vCPUs (AMD EPYC).", "r²SCAN+rVV10 potentials and edges of a bulk crystal in our DFT code (40 atoms): 21 s on 16 vCPUs (AMD EPYC).", "HSE06 band edges of a bulk crystal in our DFT code (40 atoms): 12 s on 60 vCPUs (AMD EPYC).", "r²SCAN+rVV10 relaxation of a slab in our DFT code, 7 runs (150 to 310 atoms): 160 to 1,901 s each on 16 vCPUs (AMD EPYC).", "r²SCAN+rVV10 single point of a slab in our DFT code, 3 runs (310 atoms): 396 to 717 s each on 60 vCPUs (AMD EPYC, Intel Xeon).", "r²SCAN+rVV10 single point of a slab in our DFT code, 4 runs (150 to 160 atoms): 179 to 304 s each on 16 vCPUs (AMD EPYC, Intel Xeon)."]}